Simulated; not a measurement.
{"formula": "CaNb4O8", "space_group": "Cm", "property": "band gap", "method": {"name": "HSE06, without phonons or spin–orbit coupling", "program": "dft", "known_error": "In our tests HSE06 closed several narrow gaps, of up to 0.3 eV, and an optical one of 0.75 eV. A zero can also be false where the real crystal has a lower symmetry."}, "notes": ["The calculation keeps the crystal's symmetry, so it could miss a gap that needs orbitals or charges to order, or atoms to pair."], "structure": {"cell": {"a": 9.67, "b": 10.314, "c": 9.663, "beta": 95.02}, "sites": [["Ca", "2a", 0, 0, 0], ["Ca", "2a", 0.2537, 0, 0.249], ["Ca", "2a", 0.5295, 0, 0.5254], ["Nb", "2a", 0.0277, 0, 0.5276], ["Nb", "2a", 0.2278, 0, 0.7263], ["Nb", "2a", 0.5312, 0, 0.0255], ["Nb", "2a", 0.7295, 0, 0.2258], ["Nb", "4b", 0.0138, 0.2168, 0.7413], ["Nb", "4b", 0.0177, 0.2813, 0.242], ["Nb", "4b", 0.2423, 0.2818, 0.0094], ["Nb", "4b", 0.2462, 0.2176, 0.5168], ["O", "4b", 0.0832, 0.3605, 0.8953], ["O", "4b", 0.0939, 0.1328, 0.3906], ["O", "4b", 0.1293, 0.1674, 0.1271], ["O", "4b", 0.1318, 0.3238, 0.6287], ["O", "4b", 0.1674, 0.1312, 0.8655], ["O", "4b", 0.1723, 0.3654, 0.3645], ["O", "4b", 0.3665, 0.366, 0.1659], ["O", "4b", 0.3688, 0.1319, 0.669], ["O", "4b", 0.3806, 0.3325, 0.8806], ["O", "4b", 0.385, 0.1562, 0.3796], ["O", "4b", 0.393, 0.1322, 0.0909], ["O", "4b", 0.3986, 0.3598, 0.58]], "relaxed_in": "r²SCAN", "starting_structure": "a calculated one from the Materials Project"}, "values": {"band_gap_eV": 0.0}, "ground_state": {"method": "r²SCAN", "program": "dft", "energy_above_hull_meV_per_atom": 0, "band_gap_eV": 0.0, "magnetic_order": "none"}, "run_times": {"this_property": ["HSE06 single point with band energies (39 atoms, 32 k-points, bands at 6 k-points): 5.7 min on 32 vCPUs (AMD EPYC).", "HSE06 single point (39 atoms, 32 k-points): 3.1 min on 32 vCPUs (AMD EPYC).", "Together these used 4.7 vCPU-hours."]}}